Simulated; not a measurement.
{"formula": "ErCrO3", "space_group": "Pnma", "property": "electronic permittivity and Born charges", "method": {"name": "HSE06 perturbation theory, with the ions held, on the structure from r²SCAN+U (U = 1 eV on Cr), in its magnetic order", "program": "our DFT code", "known_error": "In our tests of HSE06 on 15 magnetic insulators, beside four in which it gave no value or didn't finish, the electronic permittivity was typically 6% from the measured one, and no crystal's mean error was much over 10%, except in two compounds of Eu, whose values were 20 and 51% too high, but no tested crystal had 4f in the core."}, "notes": ["The indices and the reflectance, at normal incidence, hold well below the gap and above the vibrations, and the polarisability is by Clausius and Mossotti's relation. A single permittivity is a mean over directions, and the single index and the reflectance follow from the mean electronic permittivity. The principal indices are listed lowest first, and the birefringence is their spread.", "Tensors have x along a and y in the plane of a and b, and a Born tensor is that of the atom at its site's listed position, with a row for each direction of the field. An element's sites are numbered in the structure's order.", "The structure's stability wasn't tested in HSE06.", "The remaining notes are on the crystal's structure and ground state.", "Er is calculated as trivalent, with its 4f electrons held in the core, so their moment and levels are left out. Its PAW file is pslibrary's, regenerated with an added f projector that was set by agreement with VASP.", "In our tests on oxides, the gap in r²SCAN with a U missed measured ones by 0.5 eV on average, and was about as often too wide as too narrow.", "r²SCAN+U can choose the wrong magnetic order, or give one to a crystal that really has none."], "caution": "Some of these results are doubtful; see the notes after them.", "values": {"electronic_permittivity": 4.59, "refractive_index": 2.14, "principal_refractive_indices": [2.123, 2.14, 2.161], "birefringence": 0.038, "reflectance_below_the_gap": 0.132, "electronic_polarisability_Å3_per_formula_unit": 6.97, "electronic_permittivity_tensor": [[4.67, 0, 0], [0, 4.51, 0], [0, 0, 4.58]], "born_charges_e": [{"site": "Er", "mean": 3.85, "tensor": [[3.94, 0, 0.15], [0, 3.64, 0], [0.2, 0, 3.96]]}, {"site": "Cr", "mean": 3.33, "tensor": [[3.45, -0.09, -0.05], [-0.15, 3.32, -0.19], [0.23, 0.22, 3.24]]}, {"site": "O1", "mean": -2.4, "tensor": [[-1.86, 0, -0.37], [0, -3.13, 0], [-0.31, 0, -2.21]]}, {"site": "O2", "mean": -2.39, "tensor": [[-2.77, 0.16, 0.57], [0.14, -1.92, -0.05], [0.58, -0.11, -2.49]]}]}, "structure": {"cell": {"a": 5.515, "b": 7.496, "c": 5.191}, "sites": [["Er", "4c", 0.0709, 0.25, 0.4799], ["Cr", "4a", 0, 0, 0], ["O", "4c", 0.4602, 0.25, 0.6134], ["O", "8d", 0.1964, 0.5574, 0.6908]], "relaxed_in": "r²SCAN+U (U = 1 eV on Cr)", "starting_structure": "a measured one from the Crystallography Open Database"}, "ground_state": {"method": "r²SCAN+U", "program": "our DFT code", "energy_above_hull_meV_per_atom": 0, "magnetic_order_without_4f_moments": "antiferromagnetic"}, "notes_on_the_results": {"notes": ["The field's k-mesh was a little too coarse. So HSE06's response is corrected by half of the change that PBEsol+U shows from that mesh to a converged one, since HSE06's electronic permittivity changed by about that share in our tests. Uncorrected, the mean electronic permittivity is 4.56.", "The remaining notes are on the crystal's structure and ground state.", "Learned potentials relaxed some other structures of this formula and put them higher, and DFT didn't calculate them, so one may still be lower."]}, "run_times": {"this_property": ["Our DFT code, HSE06 single point (20 atoms, 18 k-points, spin-polarised): 1.9 min on 16 vCPUs (AMD EPYC).", "Our DFT code, HSE06 DFPT permittivity and Born charges with their ground state (20 atoms, 18 k-points, spin-polarised): 14 min on 16 vCPUs (AMD EPYC).", "Our DFT code, PBEsol+U single point (20 atoms, 54 k-points, spin-polarised): 24 s on 4 vCPUs (AMD EPYC).", "Our DFT code, PBEsol+U single point (20 atoms, 200 k-points, spin-polarised): 22 s on 16 vCPUs (AMD EPYC).", "Our DFT code, PBEsol+U single point with band energies, 2 runs (20 atoms, 200 k-points, spin-polarised): 30 s (bands at 56 k-points) and 38 s (bands at 101 k-points) on 16 vCPUs (AMD EPYC).", "Our DFT code, PBEsol+U DFPT permittivity and Born charges with their ground state, 2 runs (20 atoms, spin-polarised): 32 s (18 k-points) and 3.6 min (72 k-points, 288-point k-mesh for the field's response in a reduced basis) on 16 vCPUs (AMD EPYC).", "Together these used 5.9 vCPU-hours."]}}